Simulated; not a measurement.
{"formula": "NaAgZrCl6", "space_group": "P-31c", "property": "relaxed structure and formation energy", "method": {"name": "r²SCAN+rVV10", "program": "dft"}, "notes": ["A learned potential took the relaxation's first steps, and DFT finished it. No distortion of lower symmetry was looked for, except any that an order of spins or orbitals brings, so the crystal may be unstable against one.", "The hull is built from a list of measured and predicted phases of these elements, in the same method. Most of those were relaxed by a learned potential and then loosely by DFT, which in a few left the potential's cell as it was.", "In our tests the cohesive energies of 22 transition metals missed by 0.4 eV per atom on average, and a compound carries its elements' errors in proportion.", "Our list of phases has no other structure of this formula, so none was compared.", "r²SCAN+rVV10 puts Cu's and Ag's filled d levels too high, so such a compound's gap is typically 1 to 2 eV too narrow, and can close."], "values": {"formation_energy_eV_per_atom": -1.836, "energy_above_hull_meV_per_atom": 7, "cohesive_energy_eV_per_atom": 3.85, "band_gap_eV": 2.75, "gap_is_direct": false, "least_direct_gap_eV": 2.8, "density_g_per_cm3": 3.18, "volume_Å3_per_atom": 25.23, "magnetic_order": "none", "dimensions_of_bonding": 3, "is_polar": false, "nearest_neighbours_Å": {"Zr–Cl": 2.48, "Ag–Cl": 2.73, "Na–Cl": 2.78}, "neighbours": {"Na": "6 Cl at 2.78 Å [NaCl₆ octahedron]", "Ag": "6 Cl at 2.73 Å [AgCl₆ octahedron, angles 80 to 95°]", "Zr": "6 Cl at 2.48 Å [ZrCl₆ octahedron]", "Cl": "1 Zr at 2.48 Å, 1 Ag at 2.73 Å and 1 Na at 2.78 Å"}, "shortest_distances_of_other_pairs_Å": {"Ag–Zr": 3.84}, "lowest_mixture_of_other_formulas": [{"formula": "Ag2ZrCl6", "space_group": "P2_1/c", "share_of_atoms": 0.5, "formation_energy_eV_per_atom": -1.506, "structure_is_from": "Alexandria"}, {"formula": "Na2ZrCl6", "space_group": "Pnnm", "share_of_atoms": 0.5, "formation_energy_eV_per_atom": -2.181, "structure_is_from": "Alexandria"}], "energy_above_that_mixture_meV_per_atom": 7}, "structure": {"cell": {"a": 6.649, "c": 11.859}, "sites": [["Na", "2b", 0, 0, 0], ["Ag", "2c", "1/3", "2/3", 0.25], ["Zr", "2d", "2/3", "1/3", 0.25], ["Cl", "12i", 0.0299, 0.3638, 0.6284]], "relaxed_in": "r²SCAN+rVV10", "before_relaxation": {"source": "a calculated one from the Alexandria database", "space_group": "P-31c", "cell": {"a": 6.802, "c": 12.335}, "sites": [["Na", "2b", 0, 0, 0], ["Ag", "2c", "1/3", "2/3", 0.25], ["Zr", "2d", "2/3", "1/3", 0.25], ["Cl", "12i", 0.033, 0.3683, 0.6324]]}}, "notes_on_the_results": {"notes": ["Through its 6 Cl, Na shares corners with 6 Ag and 6 Zr. Through its 6 Cl, Ag shares edges with 3 Zr, and corners with 6 Na. Through its 6 Cl, Zr shares edges with 3 Ag, and corners with 6 Na.", "The formation energy is relative to bcc Na, fcc Ag, ω-Zr (lower in r²SCAN+rVV10 than its usual form) and Cl₂ molecules.", "No moments survive from a start with parallel spins.", "The band gap is indirect, from Γ to M. The least direct gap lies at a point near k = (0.44, 0.11, 0.28). Here k is in the reciprocal axes of the conventional cell."], "on_the_method": {"known_error": "On compounds with a large volume per atom in our tests, it missed measured formation enthalpies by 0.06 eV per atom and volumes by 1.7% on average. Its competing phases and elements may have used any of our builds. Put on one zero, their energies agreed within 0.13 meV per atom in nine of ten, but about one magnetic run in fifty ended in another state."}}, "run_times": {"relaxation_and_ground_state": ["The learned potential PET-MAD, first guess at the structure, which DFT may not use (18 atoms): 14 s on 4 vCPUs (AMD EPYC).", "r²SCAN+rVV10 single point (18 atoms, 32 k-points, spin-polarised): 21 s on 4 vCPUs (Intel Xeon).", "r²SCAN+rVV10 single point (18 atoms, 144 k-points): 6 s on 16 vCPUs (Intel Xeon).", "r²SCAN+rVV10 relaxation (18 atoms, 32 k-points, 5 steps): 11 s on 16 vCPUs (Intel Xeon).", "r²SCAN+rVV10 single point with band energies, 2 runs (18 atoms, 32 k-points): 7 s (bands at 20 k-points) and 9 s (bands at 30 k-points) on 16 vCPUs (Intel Xeon).", "Together these used 11 vCPU-minutes."]}}